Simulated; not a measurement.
{"defect": "a dangling bond on Si, backed by two Si and one Ge (a centre of the Pb family)", "passivant": "O", "place": "0.9 Å into the Si₀.₇₅Ge₀.₂₅ from interface 1, strained Si₀.₇₅Ge₀.₂₅(001) under SiO₂", "stack": "SiO₂ on strained Si₀.₇₅Ge₀.₂₅(001)", "series": ["one dangling bond's passivants (at H106, a dangling bond on Si, backed by two Si and one Ge (a centre of the Pb family)) in a stack of SiO₂ on strained Si₀.₇₅Ge₀.₂₅(001), by the passivant", "O on the dangling bonds in a stack of SiO₂ on strained Si₀.₇₅Ge₀.₂₅(001)", "O, at the dangling bond that H106 leaves in a stack of SiO₂ on Si(001) (model 3), and in stacks of the same bonding, by the channel's share of Ge"], "model": "The clean cell has 208 atoms and is 10.9 × 10.9 Å in the plane. It repeats 18 Å of Si₀.₇₅Ge₀.₂₅ and 12 Å of amorphous SiO₂, with no vacuum. In the plane the Si₀.₇₅Ge₀.₂₅ has r²SCAN's lattice constant of Si (a = 5.444 Å). The alloy is ordered, but its atoms that bond to the film's anions are all Si, and so are those that bear H. Its band edges are those of a 16-atom cell of another order, which in r²SCAN lay within 0.06 eV (about 10% of the gap) of the mean of six random 64-atom ones. The film is one small, fully bonded network of about 2.2 g/cm³, which stands in for the glass. The channel's atoms with one, two and three bonds to O number 2, 5 and 2 at interface 1, and 2, 5 and 0 at interface 2. The cell has the bonds of a model of SiO₂ on Si(001). That is one of 48 networks that were annealed by switching bonds under a model of springs, with six H atoms on chosen sorts of site. The learned potential PET-MAD relaxed the lowest, and r²SCAN chose among eight for a low energy, a clean gap, a small field in the channel and a usual density. The cell was aged until 47 anneals and pushes with PET-MAD proposed nothing that r²SCAN put 0.01 eV lower. r²SCAN then relaxed its atoms and its period. A real interface has many local structures, and this is only one. The disorder of so small a cell leaves a built-in field of about 0.5 V/nm in the film, in HSE06, which shifts its levels with depth. The alloy's order has two planes of pure Si and two of half Ge in turn, which a trend with depth will follow. The three planes beside interface 2 have no Ge.", "method": "Plane-wave PAW DFT in our DFT code, with waves that fade out about a cutoff of 510 eV and end at 561, the one k-point (¼, ¼, ¼) and 0.01 eV of Gaussian smearing. The meta-GGA r²SCAN and the screened hybrid HSE06 each relaxed all the atoms, at a fixed lattice. The learned potential PET-MAD, which knows no charge, relaxed 10 starts of the bare defect and 94 with the passivant, and proposed their forms. Rough neutral single points, and then the relaxed states' orbitals, suggested which charges could be stable with the Fermi level between about -1.6 and 2.5 eV on HSE06's scale below. No charge past ±4 was tried, nor past ±2 in a cell that differs from the clean one only by an O atom or an added H. r²SCAN relaxed the likeliest forms, and any that were built by rule, with the charge +1, 0 or −1 when bare and +1, 0 or −1 with the passivant. In each charge that the passivated one held, it also relaxed any new form among the lowest two that another learned potential found from those forms and 32 or more distortions. For the passivated defect that search had two rounds, whose starts and forms are counted together, repeats included. The second had more and other distortions, and handed up to twice as many forms to r²SCAN. HSE06 relaxed the lowest of them, and further starts. Each charge's lowest state was then solved again with a free spin and a search for lower electronic states. A charge counts only if it stays at the defect, and its periodic images are removed by this study's own solution of Komsa and Pasquarello's model for layered dielectrics. The single points are only of the charges that HSE06 holds. So small a cell can't show a shallow level. A layer's band edges are calculated apart, in the same functional on a k-mesh, and lined up by the potential at its inner atoms. They are the bulk material's, and lack a thin layer's confinement, though a monolayer's are those of the lone sheet. A crystal's have r²SCAN's shift from spin–orbit coupling, which nothing else has, and a glass's lie in the tails of its bands. No energy has vibrations or temperature.", "known_errors": "Against 10 measured activation energies of H₂'s reaction with dangling bonds and of the H's loss, with zero-point terms, HSE06 was 0.35 eV off on average (16% of their size). That missed our marks, but beat predicting no change between like cases. The others' mean misses were: HISS 0.36 eV (17%), r²SCAN 0.39 eV (18%). At the Si and Ge of a channel, its barriers counted from H₂ in the gas were on average 0.33 eV too low (21%), and its energies to free an H atom 0.48 eV too high (18%). Some of the measured barriers count from H₂ dissolved in the oxide, which could move that first error by 0.1 eV (6%) either way. Those are all in Si, SiGe, SiC or SiO₂, and no other material's, passivant's or step's energy was checked. r²SCAN's anharmonic X–H stretches were on average 2.6% from 12 measured ones, some of them on free surfaces. That failed our check, as it did no better between like cases than predicting no change. Against 10 measured levels of dangling bonds at Si and SiC under SiO₂, HSE06 was 0.58 eV off on average (28% of the gap). That failed our check, as it did no better between like cases than predicting no change. On Si its +1/0 levels were on average 0.31 eV too low (28%), and its 0/−1 levels 0.13 eV too high (12%). On SiC those of a C adatom over a second-layer C, which may not be the measured centre, were 2.01 eV too high (62%). Against 46 measured levels of main-group defects in bulk crystals, placed in the middle of such stacks' channels, HSE06 gave a value for 43, and was 0.13 eV off on average (7% of the gap). That missed our marks, but beat predicting no change between like cases. Against 24 measured levels of transition metals placed likewise, HSE06 was 0.18 eV off on average (13% of the gap). That passed our check. Against 9 measured levels in insulators, which are less surely assigned, HSE06 gave a value for 7, and was 0.54 eV off on average (8% of the insulator's calculated gap), mostly too low. That missed our marks, but beat predicting no change between like cases. Against 36 measured valence offsets at insulators, HSE06 was 0.73 eV off on average (36% of their size), mostly too low. That missed our marks, but beat predicting no change between like cases. HSE06's isotropic hyperfine couplings were a median of 22% from 9 measured ones. That missed our marks, but beat predicting no change between like cases. A 4×4 k-mesh moved r²SCAN's formation energies of seven defects by up to 0.03 eV (about 1%) in a stack on Si that is 12 Å wide, and a Si vacancy's by 0.18 eV (about 5%) in one of 11 Å. The search for forms had one round unless the method says two, and it can miss a lower one, above all in a glass. After one round, a harder search put some charge over 0.1 eV lower in r²SCAN in 18 of 70 random defects, by 0.55 eV on average (19% of those formation energies) and up to 1.3. After two, a third round did so in 8 of 50 others, by 0.47 eV on average (23% of those formation energies) and up to 1.0. A state with fewer than two unpaired electrons had our DFT code's light search for lower electronic states, and its standard one lowered none of 180 such states. In 139 defects, VASP's r²SCAN levels on the same structures differed by 0.02 eV on average (0.8% of the first layer's HSE06 gap). In 73 cases drawn at random, a wider search from another seed found a passivated form over 0.1 eV lower in r²SCAN for 21, by up to 3.44 eV (74% of its binding energy). In 69 cases, VASP's r²SCAN binding energy on the same structures differed by 0.03 eV on average (0.5%).", "notes": ["The stack was built round an H atom at this site, so a larger passivant may have less room than one that was there as the insulator grew.", "In each charge the search preferred forms in which the passivant stays as a cap on that atom. One with other bonds can be lower.", "In HSE06 the passivant isn't only a cap, as it also bonds to other atoms: in charge +1, 0 and −1, Si97. Such a charge's energies aren't those of one bond.", "Bare: At a level outside the gap of Si₀.₇₅Ge₀.₂₅, one of the two charges would in time give its carrier to those bands. It stays at the defect here, since this thin cell's gap is wider or its own atoms hold it.", "With the passivant: In HSE06 these atoms have left their sites in the clean stack, by up to 2.0 Å: in charge +1 and 0, O107 and O108; in charge −1, O107. The energies and levels of such a charge include that rearrangement.", "With the passivant: In HSE06's charge 0 and −1 the defect's rebonding has left Si102 short of a bond, about 6 Å away and 1.0 Å into the Si₀.₇₅Ge₀.₂₅ from interface 1, strained Si₀.₇₅Ge₀.₂₅(001) under SiO₂. In charge 0 an unpaired electron is centred there. A carrier on such an atom counts as staying at the defect, but the place given and the model of the images don't follow it there. "], "conventions": "Edges, levels and orbitals count from each functional's own valence edge of Si₀.₇₅Ge₀.₂₅, where that layer comes nearest to the bare defect. A built-in field makes that edge vary with depth, which moves any energy that changes the charge. A binding energy is what it takes to remove the passivant, and a reaction energy is negative where passivation gives energy off. An energy at an edge or at mid-gap has the Fermi level there in Si₀.₇₅Ge₀.₂₅, and each defect in its lowest held charge. Atoms keep their numbers in the clean stack, added ones follow those, and z runs across the layers. Each near atom is at its periodic image nearest the defect, so a bond may cross the cell's edge. An IAO charge is an atom's charge in our DFT code's intrinsic atomic orbitals.", "band_edges_eV": {"HSE06": {"Si₀.₇₅Ge₀.₂₅": {"valence": 0.0, "conduction": 0.91}, "amorphous SiO₂": {"valence": -3.75, "conduction": 3.73}}, "HISS": {"Si₀.₇₅Ge₀.₂₅": {"valence": 0.0, "conduction": 1.17}, "amorphous SiO₂": {"valence": -4.27, "conduction": 4.28}}, "TASK": {"Si₀.₇₅Ge₀.₂₅": {"valence": 0.0, "conduction": 0.84}, "amorphous SiO₂": {"valence": -3.57, "conduction": 4.93}}, "r²SCAN": {"Si₀.₇₅Ge₀.₂₅": {"valence": 0.0, "conduction": 0.57}, "amorphous SiO₂": {"valence": -3.15, "conduction": 3.22}}, "G₀W₀ from HSE06, in the bulk crystal, on HSE06's scale, with no like correction to the defect's levels": {"known_error": "G₀W₀'s edges aren't shown to be better than the hybrids'. It has no vertex terms or vibrations, its gap of Si is 1.41 eV, or 26% over the 1.12 measured at room temperature, and a start from r²SCAN made seven crystals' gaps 6 to 15% narrower.", "Si₀.₇₅Ge₀.₂₅": {"valence": -0.55, "conduction": 0.63}}}, "binding_energy_eV": {"against a free O atom": {"with both in charge +1": {"HSE06": 7.75, "HISS": 7.86, "r²SCAN": 7.84}, "with both in charge 0": {"HSE06": 7.42, "HISS": 7.55, "r²SCAN": 7.73}, "with both in charge −1": {"HSE06": 7.1, "HISS": 7.2, "r²SCAN": 7.38}, "at the valence edge": {"HSE06": 7.54, "HISS": 7.71, "r²SCAN": 7.73}, "at mid-gap": {"HSE06": 7.42, "HISS": 7.55, "r²SCAN": 7.73}, "at the conduction edge": {"HSE06": 7.1, "HISS": 7.27, "r²SCAN": 7.5}}}, "reaction_energy_at_mid-gap_eV": {"exchanging atoms with O₂ molecules": {"HSE06": -4.7, "HISS": -5.02, "r²SCAN": -4.91}, "from H₂O, giving off H₂": {"HSE06": -2.09, "HISS": -2.26, "r²SCAN": -2.42}}, "effect on the gap of Si₀.₇₅Ge₀.₂₅": {"bare, it has a deep level in the gap; with the passivant, it has a deep level in the gap": ["HSE06", "HISS", "TASK"], "bare, it has a deep level in the gap; with the passivant, it is neutral across the gap": ["r²SCAN"]}, "lowest_held_charges_as_the_Fermi_level_rises_through_that_gap": {"bare": {"HSE06": ["0", "−1"], "HISS": ["0", "−1"], "TASK": ["0", "−1"], "r²SCAN": ["0", "−1"]}, "passivated": {"HSE06": ["+1", "0", "−1"], "HISS": ["+1", "0"], "TASK": ["0", "−1"], "r²SCAN": ["0"]}}, "charge_transition_levels_eV": {"bare": {"+1/0": {"HSE06": -0.21, "HISS": -0.15, "TASK": -0.48, "r²SCAN": -0.28}, "0/−1": {"HSE06": 0.56, "HISS": 0.89, "TASK": 0.33, "r²SCAN": 0.33}}, "passivated": {"+1/0": {"HSE06": 0.12, "HISS": 0.16, "TASK": -0.28, "r²SCAN": -0.18}, "0/−1": {"HSE06": 0.88, "HISS": 1.24, "TASK": 0.75, "r²SCAN": 0.69}}}, "agreement_of_the_functionals": {"spread_of_the_binding_energy_at_mid-gap": "0.31 eV, or 4% of HSE06's binding energy", "all_give_the_reaction_with_the_elements_one_sign": true}, "bare_at_mid-gap_in_HSE06": [{"charge": "0", "net_spin_moment_mu_B": 1, "atoms": [{"atom": "Si100", "bonds_angstrom": {"Si105": 2.298, "Si92": 2.308, "Ge93": 2.385}, "bond_angles_degrees": [100.2, 113.1, 114.7], "iao_charge": -0.05, "iao_charge_in_the_clean_stack": 0.06}], "largest_move_of_a_host_atom_angstrom": {"within 5 Å": 0.05, "beyond": 0.02}, "hirshfeld_spins": {"Si100": 0.57}, "hyperfine_couplings_MHz": [{"atom": "Si100", "isotope": "Si-29", "isotropic": -293.4, "principal_values": [-430.7, -225.6, -224.0]}, {"atom": "Si84", "isotope": "Si-29", "isotropic": -26.8, "principal_values": [-37.5, -21.8, -21.2]}, {"atom": "Si105", "isotope": "Si-29", "isotropic": 18.1, "principal_values": [7.5, 22.1, 24.6]}, {"atom": "Ge103", "isotope": "Ge-73", "isotropic": -15.3, "principal_values": [-20.8, -12.8, -12.3]}], "localised_orbitals": [{"eV": 0.99, "spin": "down", "filling": 0.0, "share_on_the_near_atoms": 0.78, "largest_shares": {"Si100": 0.43}}], "included_correction_for_periodic_images_eV": 0.0}], "passivated_in_HSE06": [{"charge": "+1", "net_spin_moment_mu_B": 0, "atoms": [{"atom": "O209", "bonds_angstrom": {"Si97": 1.63, "Si100": 1.696}, "bond_angles_degrees": [147.3], "iao_charge": -0.87}, {"atom": "Si100", "bonds_angstrom": {"O209": 1.696, "Si92": 2.345, "Si105": 2.36, "Ge93": 2.402}, "bond_angles_degrees": [99.2, 105.6, 107.0, 109.4, 111.6, 122.9], "iao_charge": 0.52, "iao_charge_in_the_clean_stack": 0.06}, {"atom": "Si89", "bonds_angstrom": {"Si97": 2.278, "Si83": 2.319, "Si104": 2.333, "Si86": 2.352}, "bond_angles_degrees": [95.9, 106.5, 107.8, 109.2, 113.7, 123.5], "iao_charge": -0.23, "iao_charge_in_the_clean_stack": 0.47}, {"atom": "O107", "bonds_angstrom": {"Si97": 1.761, "Si90": 1.795, "Si102": 1.893}, "bond_angles_degrees": [115.0, 119.2, 125.1], "iao_charge": -0.81, "iao_charge_in_the_clean_stack": -0.92}, {"atom": "Si90", "bonds_angstrom": {"O108": 1.621, "O107": 1.795, "Si81": 2.304, "Si82": 2.386}, "bond_angles_degrees": [96.7, 97.1, 100.1, 110.8, 124.3, 130.0], "iao_charge": 0.93, "iao_charge_in_the_clean_stack": 0.47}, {"atom": "Si98", "bonds_angstrom": {"O203": 1.611, "O108": 1.621, "O208": 1.628, "Ge95": 2.318}, "bond_angles_degrees": [105.1, 106.3, 108.1, 111.6, 112.5, 113.2], "iao_charge": 1.49, "iao_charge_in_the_clean_stack": 1.08}, {"atom": "Si97", "bonds_angstrom": {"O197": 1.603, "O209": 1.63, "O107": 1.761, "Si89": 2.278}, "bond_angles_degrees": [97.2, 101.3, 113.9, 114.0, 114.2, 114.3], "iao_charge": 1.42, "iao_charge_in_the_clean_stack": 1.44}, {"atom": "Si102", "bonds_angstrom": {"H109": 1.473, "O107": 1.893, "Ge91": 2.362, "Si94": 2.403}, "bond_angles_degrees": [97.9, 103.0, 107.6, 115.8, 115.8, 116.0], "iao_charge": 0.57, "iao_charge_in_the_clean_stack": 0.02}], "new_bonds_angstrom": {"Si89–Si97": 2.28, "Si90–O107": 1.79, "Si97–O209": 1.63, "Si98–O108": 1.62, "Si100–O209": 1.7, "Si102–O107": 1.89}, "broken_bonds_angstrom": {"Si89–O107": 3.05, "Si90–Si98": 3.02, "Si97–Si102": 3.15, "Si97–O108": 3.49}, "largest_move_of_a_host_atom_angstrom": {"within 5 Å": 1.56, "beyond": 0.26}, "included_correction_for_periodic_images_eV": 0.04}, {"charge": "0", "net_spin_moment_mu_B": 1, "atoms": [{"atom": "O209", "bonds_angstrom": {"Si97": 1.64, "Si100": 1.663}, "bond_angles_degrees": [144.6], "iao_charge": -0.89}, {"atom": "Si100", "bonds_angstrom": {"O209": 1.663, "Si92": 2.326, "Si105": 2.337, "Ge93": 2.418}, "bond_angles_degrees": [98.0, 109.3, 109.7, 111.1, 111.8, 116.3], "iao_charge": 0.54, "iao_charge_in_the_clean_stack": 0.06}, {"atom": "Si102", "bonds_angstrom": {"H109": 1.482, "Si94": 2.302, "Ge91": 2.338}, "bond_angles_degrees": [113.3, 113.8, 115.7], "iao_charge": 0.13, "iao_charge_in_the_clean_stack": 0.02}, {"atom": "Si89", "bonds_angstrom": {"Si97": 2.29, "Si104": 2.321, "Si83": 2.33, "Si86": 2.356}, "bond_angles_degrees": [98.0, 104.2, 107.6, 108.3, 119.1, 120.3], "iao_charge": -0.24, "iao_charge_in_the_clean_stack": 0.47}, {"atom": "O107", "bonds_angstrom": {"Si97": 1.615, "Si90": 1.631}, "bond_angles_degrees": [135.2], "iao_charge": -0.9, "iao_charge_in_the_clean_stack": -0.92}, {"atom": "Si90", "bonds_angstrom": {"O108": 1.623, "O107": 1.631, "Si82": 2.335, "Si81": 2.34}, "bond_angles_degrees": [96.9, 99.9, 106.4, 111.0, 118.5, 124.2], "iao_charge": 1.04, "iao_charge_in_the_clean_stack": 0.47}, {"atom": "Si98", "bonds_angstrom": {"O108": 1.609, "O203": 1.619, "O208": 1.631, "Ge95": 2.298}, "bond_angles_degrees": [102.3, 106.1, 108.1, 111.7, 112.2, 115.6], "iao_charge": 1.49, "iao_charge_in_the_clean_stack": 1.08}, {"atom": "Si97", "bonds_angstrom": {"O107": 1.615, "O197": 1.618, "O209": 1.64, "Si89": 2.29}, "bond_angles_degrees": [104.1, 107.9, 108.7, 110.5, 111.8, 113.4], "iao_charge": 1.48, "iao_charge_in_the_clean_stack": 1.44}], "new_bonds_angstrom": {"Si89–Si97": 2.29, "Si90–O107": 1.63, "Si97–O209": 1.64, "Si98–O108": 1.61, "Si100–O209": 1.66}, "broken_bonds_angstrom": {"Si89–O107": 3.11, "Si90–Si98": 3.01, "Si97–Si102": 4.28, "Si97–O108": 3.81}, "largest_move_of_a_host_atom_angstrom": {"within 5 Å": 2.02, "beyond": 0.64}, "hirshfeld_spins": {"Si102": 0.56}, "hyperfine_couplings_MHz": [{"atom": "Si102", "isotope": "Si-29", "isotropic": -328.9, "principal_values": [-475.5, -256.2, -255.0]}, {"atom": "Si86", "isotope": "Si-29", "isotropic": -39.2, "principal_values": [-48.4, -35.2, -34.1]}, {"atom": "Si81", "isotope": "Si-29", "isotropic": -34.4, "principal_values": [-45.7, -29.3, -28.4]}, {"atom": "O152", "isotope": "O-17", "isotropic": -27.3, "principal_values": [-36.3, -22.8, -22.7]}], "included_correction_for_periodic_images_eV": 0.0, "near_atoms_angstrom": {"O209": [-0.58, 0.5, 0.33], "Si100": [0.58, -0.5, -0.33], "Si97": [-1.89, 1.43, -0.01], "Si92": [-0.44, -2.04, -1.74], "Si105": [2.0, -1.57, 1.19], "Ge93": [2.26, 0.75, -1.54], "O107": [-1.44, 2.87, -0.57], "O174": [2.63, -0.29, 2.02], "O197": [-2.81, 1.66, 1.3], "Si89": [-3.2, 0.57, -1.68], "Si83": [-1.86, -0.73, -3.07], "O190": [-2.17, -2.89, 0.95], "Si82": [0.89, 2.0, -3.06], "O200": [1.44, -2.6, 2.34], "Si90": [-0.45, 3.4, -1.75], "Si99": [-1.46, -3.61, -0.32], "O108": [0.75, 4.04, -0.86], "O192": [-2.43, 0.6, 3.64], "Si84": [1.03, -3.28, -3.06], "Si138": [-3.09, 1.87, 2.87], "O208": [-0.31, -4.64, 0.25], "Si104": [-4.82, -0.42, -0.35], "Ge95": [2.49, -4.42, -1.56], "O203": [1.88, 5.04, 1.23], "Si98": [1.05, 5.42, -0.1], "H109": [-3.88, 4.13, 0.75], "Si86": [-4.41, 2.05, -3.05], "Ge91": [-3.07, -4.74, -1.65], "Si81": [-1.73, 4.82, -3.1], "Si94": [5.09, 3.4, -1.75], "Si102": [-4.52, 4.78, -0.42]}}, {"charge": "−1", "net_spin_moment_mu_B": 0, "atoms": [{"atom": "O209", "bonds_angstrom": {"Si97": 1.641, "Si100": 1.666}, "bond_angles_degrees": [144.1], "iao_charge": -0.89}, {"atom": "Si100", "bonds_angstrom": {"O209": 1.666, "Si92": 2.33, "Si105": 2.337, "Ge93": 2.43}, "bond_angles_degrees": [97.5, 109.1, 110.4, 110.8, 112.1, 116.5], "iao_charge": 0.53, "iao_charge_in_the_clean_stack": 0.06}, {"atom": "Si89", "bonds_angstrom": {"Si97": 2.29, "Si104": 2.324, "Si83": 2.331, "Si86": 2.353}, "bond_angles_degrees": [97.9, 103.8, 108.2, 108.6, 118.3, 120.4], "iao_charge": -0.24, "iao_charge_in_the_clean_stack": 0.47}, {"atom": "O107", "bonds_angstrom": {"Si97": 1.611, "Si90": 1.63}, "bond_angles_degrees": [135.9], "iao_charge": -0.9, "iao_charge_in_the_clean_stack": -0.92}, {"atom": "Si90", "bonds_angstrom": {"O108": 1.623, "O107": 1.63, "Si82": 2.335, "Si81": 2.336}, "bond_angles_degrees": [96.7, 99.9, 106.6, 111.7, 118.2, 123.9], "iao_charge": 1.04, "iao_charge_in_the_clean_stack": 0.47}, {"atom": "Si98", "bonds_angstrom": {"O108": 1.61, "O203": 1.621, "O208": 1.631, "Ge95": 2.301}, "bond_angles_degrees": [101.8, 105.9, 108.2, 111.7, 112.2, 116.0], "iao_charge": 1.48, "iao_charge_in_the_clean_stack": 1.08}, {"atom": "Si97", "bonds_angstrom": {"O107": 1.611, "O197": 1.622, "O209": 1.641, "Si89": 2.29}, "bond_angles_degrees": [104.6, 108.1, 108.8, 110.2, 111.4, 113.4], "iao_charge": 1.48, "iao_charge_in_the_clean_stack": 1.44}, {"atom": "Si102", "bonds_angstrom": {"H109": 1.504, "Si94": 2.328, "Ge91": 2.36}, "bond_angles_degrees": [101.5, 101.9, 103.5], "iao_charge": -0.17, "iao_charge_in_the_clean_stack": 0.02}], "new_bonds_angstrom": {"Si89–Si97": 2.29, "Si90–O107": 1.63, "Si97–O209": 1.64, "Si98–O108": 1.61, "Si100–O209": 1.67}, "broken_bonds_angstrom": {"Si89–O107": 3.11, "Si90–Si98": 3.01, "Si97–Si102": 4.7, "Si97–O108": 3.82}, "largest_move_of_a_host_atom_angstrom": {"within 5 Å": 2.03, "beyond": 1.08}, "included_correction_for_periodic_images_eV": 0.05}], "higher_forms_with_the_passivant": {"charge +1": {"HSE06": [{"eV_higher": 0.11, "net_spin_moment_mu_B": 0, "new_bonds_angstrom": {"Si89–Si97": 2.29, "Si90–O107": 1.64, "Si97–O209": 1.64, "Si98–O108": 1.61, "Si100–O209": 1.66}, "broken_bonds_angstrom": {"Si89–O107": 3.06, "Si90–Si98": 3.01, "Si97–Si102": 3.89, "Si97–O108": 3.72}}], "r²SCAN": [{"eV_higher": 0.59, "net_spin_moment_mu_B": 0, "new_bonds_angstrom": {"Si97–O209": 1.62, "Si100–O209": 1.66}, "broken_bonds_angstrom": {"Si97–Si102": 4.07}}, {"eV_higher": 0.92, "net_spin_moment_mu_B": 0, "new_bonds_angstrom": {"Si97–O209": 1.61, "Si100–O209": 1.69, "Si102–O107": 1.97}, "broken_bonds_angstrom": {"Si97–Si102": 3.16}}, {"eV_higher": 1.04, "net_spin_moment_mu_B": 0, "new_bonds_angstrom": {"Si86–O107": 1.64, "Si89–Si97": 2.28, "Si97–O209": 1.63, "Si100–O209": 1.67}, "broken_bonds_angstrom": {"Si86–Si89": 3.1, "Si97–Si102": 4.26, "Si97–O107": 2.98}}, {"eV_higher": 1.44, "net_spin_moment_mu_B": 0, "new_bonds_angstrom": {"Si97–O209": 1.63, "Si100–O209": 1.72, "Si102–O108": 2.0}, "broken_bonds_angstrom": {"Si97–Si102": 3.23}}]}, "charge 0": {"r²SCAN": [{"eV_higher": 0.58, "net_spin_moment_mu_B": 1, "new_bonds_angstrom": {"Si97–O209": 1.62, "Si100–O209": 1.67}, "broken_bonds_angstrom": {"Si97–Si102": 4.33}}, {"eV_higher": 1.07, "net_spin_moment_mu_B": 1, "new_bonds_angstrom": {"Si86–O107": 1.63, "Si89–Si97": 2.28, "Si97–O209": 1.64, "Si100–O209": 1.67}, "broken_bonds_angstrom": {"Si86–Si89": 3.11, "Si97–Si102": 4.54, "Si97–O107": 3.0}}, {"eV_higher": 2.63, "net_spin_moment_mu_B": 1, "new_bonds_angstrom": {"Si100–O209": 1.56}}]}, "charge −1": {"r²SCAN": [{"eV_higher": 0.2, "net_spin_moment_mu_B": 0, "new_bonds_angstrom": {"Si89–Si97": 2.29, "Si90–O107": 1.63, "Si97–O209": 1.65, "Si98–O108": 1.61, "Si100–O209": 1.66}, "broken_bonds_angstrom": {"Si89–O107": 3.27, "Si90–Si98": 3.02, "Si97–Si102": 3.46, "Si97–O108": 4.03}}, {"eV_higher": 1.01, "net_spin_moment_mu_B": 0, "new_bonds_angstrom": {"Si89–Si97": 2.3, "Si90–O107": 1.63, "Si98–O108": 1.62, "Si100–O209": 1.57}, "broken_bonds_angstrom": {"Si89–O107": 3.3, "Si90–Si98": 2.99, "Si97–O108": 4.07}}, {"eV_higher": 1.66, "net_spin_moment_mu_B": 0, "new_bonds_angstrom": {"Si100–O209": 1.56}}]}}, "run_times": ["r²SCAN relaxation in our DFT code, 5 runs (207 to 208 atoms): 37 to 109 s each on 16 vCPUs (AMD EPYC).", "search of the defect's forms with the learned potential PET-MAD, 3 runs (207 to 208 atoms): 158 to 519 s each on 16 vCPUs (AMD EPYC, Intel Xeon).", "r²SCAN single point with a search for lower states in our DFT code, 4 runs (207 to 208 atoms): 87 to 319 s each on 16 vCPUs (AMD EPYC).", "r²SCAN rough single points on the proposed forms in our DFT code, 6 runs (207 to 208 atoms): 15 to 133 s each on 16 vCPUs (AMD EPYC, AMD EPYC 9755, Intel Xeon).", "HSE06 relaxation in our DFT code, 4 runs (207 to 208 atoms): 195 to 401 s each on 16 vCPUs (AMD EPYC).", "HSE06 single point with a search for lower states in our DFT code, 4 runs (208 atoms): 30 to 35 s each on one H100.", "HSE06 single point with a search for lower states in our DFT code, 3 runs (207 atoms): 27 to 33 s each on one H200.", "HISS single point with a search for lower states in our DFT code, 4 runs (207 to 208 atoms): 46 to 58 s each on one H200.", "TASK single point with a search for lower states in our DFT code, 4 runs (207 to 208 atoms): 86 to 239 s each on 16 vCPUs (AMD EPYC).", "r²SCAN relaxation in our DFT code, 18 runs (208 atoms): 11 to 20 s each on one H100.", "relaxations with a learned potential, and not DFT, 6 runs (208 atoms): 3 to 9 s each on one shared H100.", "r²SCAN single point with a search for lower states in our DFT code, 4 runs (208 atoms): 11 to 16 s each on one H100.", "HSE06 relaxation in our DFT code, 4 runs (208 atoms): 15 to 27 s each on one H100.", "HISS single point with a search for lower states in our DFT code, 3 runs (208 atoms): 44 to 48 s each on one H100.", "TASK single point with a search for lower states in our DFT code, 3 runs (208 atoms): 11 to 12 s each on one H100."]}